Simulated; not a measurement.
{"material": "amorphous SiO₂/largely crystalline HfO₂ with an oxide layer of 50% Bi and 50% La", "family": "dipole layers between amorphous silica and largely crystalline hafnia", "design": {"dopant": "La", "codopant": "Bi", "share": 50}, "added_cations_1e14_per_cm2": {"Bi": 3.63, "La": 3.63}, "method": "Learned potentials made this structure. NEP89 quenched the two films, and PET-MAD relaxed them, and then, with every mass set to 25 u, melted the middle of the stack at 5000 K, held it at 3200 K for 4.5 ps, cooled it to 1400 K in 9 ps and then to 100 K, and relaxed it. r²SCAN at 500 eV (PAW, Γ point, dipole correction) then relaxed it for up to 12 steps, towards 0.12 eV/Å. Atoms tagged 0 stayed where the potentials put them, and those tagged 2 moved as one body. The undoped stacks' and crystalline oxides' values were calculated beforehand in the DFT code, with the same PAW files. A threshold shift is the vacuum step of a blank, which is the same stack with a layer of HfO₂, less this stack's.", "check_against_measurements": "This method missed its check: for six elements, differences between mean shifts were 0.32 V off, where 0.25 was allowed and predicting no change gives 0.44. That supports a large change's direction, and not its size. The other quantities are unchecked. No measured shift was compared for Bi.", "limits": "There is no silicon channel, gate metal or fixed charge, and the layer was put at the interface by hand. The potentials have no explicit long-range electrostatics. PET-MAD's energies favour large dipoles more than r²SCAN's do, so it probably exaggerates differences between layers. The slab's free faces can set its gap. The melt's height is fixed by an assumed volume for each oxide, which the added thickness mostly repeats.", "note": "This is one small glass. Its step scatters from glass to glass by 0.6 to 1.2 V, depending on the layer, so only the mean of many is a prediction. A state's shares are as the DFT code divides it among the atoms, and another division would give other shares.", "zero_of_the_shifts": "The blank only adds HfO₂ to HfO₂, which should shift nothing, yet its vacuum step lies 0.26 ± 0.05 V from that of the stack with no layer, for an unknown cause. So the zero of these shifts is unsure by about that much, and those from the blank were mostly more negative than the measured ones.", "threshold_shift_of_all_cells_V": {"mean": -0.727, "standard_error": 0.077, "cells": 128, "mean_from_the_stack_with_no_layer": -0.463}, "r2SCAN": {"vacuum_step_hafnia_less_silica_eV": -0.986, "slab_gap_eV": 3.565, "highest_filled_state_shares": {"Si": 0.0, "O": 0.94, "Hf": 0.02, "Bi": 0.02, "La": 0.02}, "lowest_empty_state_shares": {"Si": 0.01, "O": 0.44, "Hf": 0.03, "Bi": 0.49, "La": 0.04}, "threshold_shift_V": -0.809, "largest_force_left_eV_per_angstrom": 0.1, "dopants": {"Bi": {"effective_coordination_number": 3.29, "oxygen_bond_angstrom": 2.144, "share_of_its_oxygens_on_Si": 0.33, "share_of_its_oxygens_on_Hf": 0.33}, "La": {"effective_coordination_number": 4.81, "oxygen_bond_angstrom": 2.377, "share_of_its_oxygens_on_Si": 0.31, "share_of_its_oxygens_on_Hf": 0.5}}, "Si_O_Si_bridges": 44, "oxygens_on_one_Si": 8, "O_O_bonds": 0}, "structure_from_the_learned_potentials": {"cell_angstrom": [10.5, 10.5, 30.0], "elements": "Si O O Si O O Si O O O O O O O O O O O Si Si O Si O O O O Si Si O O Si O O Si Si O Si O Si Si O O O O Si Si O O O O O O O Si Si O O O Si Si Si O O Si O O O Si O O O Si O O O O Hf O O O O Hf O O O O Hf O O O O O O Hf O Hf O O Hf O O O O Hf Hf Hf Hf Hf O Hf Hf Hf Hf O Hf Hf Hf O Hf O O O O Hf O Hf O O O O O O O O O O Hf O O Hf O Hf O O Bi La O O O O O O O La Bi La O O Bi Bi O La O O", "tags": "00100110100011011001000010011011101100100111100001101101110010010111010111121121111211222212122221221222112121112122112211122111221212221122211211111111111111111111", "positions_angstrom": [[9.808, 4.388, 6.235], [6.827, 3.411, 8.029], [9.684, 6.835, 12.314], [0.954, 9.727, 6.682], [6.502, 7.398, 5.686], [4.988, 6.963, 10.076], [2.963, 4.484, 9.391], [2.878, 5.903, 8.591], [8.477, 7.498, 10.06], [0.759, 0.532, 5.697], [5.803, 4.938, 6.238], [9.678, 7.114, 7.69], [2.221, 7.072, 11.725], [4.957, 10.11, 11.133], [9.866, 4.404, 7.85], [2.911, 8.314, 9.434], [8.696, 9.831, 12.177], [4.779, 7.23, 7.523], [6.358, 0.833, 6.67], [9.25, 0.642, 11.39], [8.28, 4.0, 5.841], [10.03, 7.358, 6.127], [0.396, 3.266, 5.742], [7.738, 0.859, 7.569], [6.865, 3.919, 10.511], [0.888, 8.255, 6.001], [6.811, 3.658, 6.432], [9.948, 7.103, 10.737], [2.2, 9.651, 11.718], [4.859, 0.7, 7.386], [10.498, 4.299, 9.294], [0.42, 8.324, 10.391], [3.15, 1.533, 11.777], [3.263, 0.778, 7.821], [5.843, 3.268, 9.354], [3.094, 4.681, 11.013], [3.914, 7.117, 8.866], [10.159, 9.804, 7.704], [4.232, 0.943, 10.655], [6.037, 6.415, 6.882], [4.265, 3.652, 8.848], [0.135, 9.582, 15.076], [5.465, 1.905, 10.159], [1.522, 3.76, 9.204], [2.397, 5.546, 12.201], [0.844, 1.93, 6.547], [7.196, 6.24, 8.04], [6.655, 10.052, 5.689], [10.175, 5.834, 5.56], [1.759, 0.806, 13.837], [10.483, 5.745, 10.052], [2.39, 1.992, 7.11], [0.334, 0.997, 11.654], [1.827, 0.646, 12.244], [7.415, 8.677, 6.084], [0.222, 1.65, 15.792], [9.505, 3.348, 10.116], [3.202, 0.822, 9.404], [9.21, 0.554, 8.216], [8.287, 7.394, 8.458], [1.116, 0.349, 15.31], [6.299, 2.237, 5.826], [8.869, 8.301, 5.439], [2.007, 8.373, 10.773], [10.222, 1.77, 7.747], [3.386, 5.531, 13.476], [8.271, 1.908, 11.774], [8.284, 3.412, 11.174], [7.6, 8.695, 7.726], [9.016, 0.372, 9.797], [2.43, 9.941, 7.35], [9.887, 5.354, 13.037], [10.25, 2.733, 20.156], [8.717, 4.446, 12.342], [0.994, 8.12, 18.852], [6.271, 8.949, 24.55], [6.281, 4.081, 19.204], [9.784, 7.943, 20.764], [2.773, 8.952, 24.551], [2.782, 0.056, 20.936], [8.25, 8.215, 18.719], [9.851, 9.351, 19.317], [8.434, 0.295, 18.756], [4.517, 6.546, 22.547], [7.945, 0.578, 14.91], [3.974, 0.392, 18.805], [4.516, 2.548, 24.123], [9.769, 6.51, 24.508], [1.019, 9.271, 22.738], [2.769, 3.697, 24.561], [8.03, 2.931, 19.082], [6.267, 1.255, 24.494], [6.679, 3.755, 17.014], [2.77, 10.386, 23.018], [1.012, 1.3, 22.538], [6.271, 10.386, 23.021], [4.515, 1.296, 22.538], [0.998, 0.143, 18.949], [9.771, 10.39, 23.024], [9.771, 8.954, 24.556], [9.703, 5.435, 20.828], [4.52, 9.269, 22.732], [8.02, 1.299, 22.542], [4.521, 7.802, 24.128], [1.111, 1.396, 20.492], [7.917, 1.392, 20.42], [1.017, 2.548, 24.128], [2.918, 4.176, 19.147], [6.264, 3.697, 24.551], [1.048, 6.728, 20.418], [8.009, 6.877, 20.387], [9.705, 4.277, 19.082], [8.022, 7.802, 24.129], [9.605, 4.02, 17.063], [6.268, 5.137, 23.027], [2.768, 5.138, 23.034], [4.565, 6.862, 20.355], [2.726, 2.638, 20.464], [1.02, 7.804, 24.133], [9.767, 1.258, 24.499], [2.793, 7.906, 20.641], [2.768, 5.41, 20.888], [6.225, 2.686, 20.707], [9.769, 5.14, 23.035], [8.023, 6.548, 22.546], [2.704, 9.347, 19.198], [2.394, 0.101, 16.27], [6.275, 0.183, 20.728], [8.02, 4.022, 22.741], [8.024, 9.271, 22.736], [4.552, 5.439, 18.898], [2.77, 6.509, 24.504], [9.747, 0.186, 20.936], [2.765, 1.255, 24.489], [1.019, 4.024, 22.746], [6.273, 6.506, 24.499], [6.341, 9.053, 18.313], [4.405, 8.29, 18.663], [4.515, 4.019, 22.736], [8.018, 2.551, 24.128], [9.767, 3.699, 24.56], [4.551, 1.472, 20.394], [7.955, 5.518, 18.791], [1.015, 6.551, 22.55], [4.882, 4.085, 13.827], [8.233, 1.688, 16.803], [9.764, 5.274, 14.615], [2.24, 3.256, 17.533], [6.17, 0.23, 17.279], [5.811, 5.56, 15.035], [6.312, 5.429, 20.852], [4.641, 2.898, 18.799], [0.948, 4.892, 12.664], [6.262, 8.385, 11.36], [5.037, 7.534, 15.183], [1.088, 3.742, 15.668], [1.057, 5.25, 18.956], [6.289, 7.942, 20.302], [8.644, 9.285, 14.324], [7.821, 5.431, 16.43], [6.466, 7.82, 16.703], [4.122, 1.557, 16.795], [3.594, 3.212, 15.118], [6.194, 8.117, 13.582]]}, "structure_after_r2SCAN": {"cell_angstrom": [10.5, 10.5, 30.0], "elements": "Si O O Si O O Si O O O O O O O O O O O Si Si O Si O O O O Si Si O O Si O O Si Si O Si O Si Si O O O O Si Si O O O O O O O Si Si O O O Si Si Si O O Si O O O Si O O O Si O O O O Hf O O O O Hf O O O O Hf O O O O O O Hf O Hf O O Hf O O O O Hf Hf Hf Hf Hf O Hf Hf Hf Hf O Hf Hf Hf O Hf O O O O Hf O Hf O O O O O O O O O O Hf O O Hf O Hf O O Bi La O O O O O O O La Bi La O O Bi Bi O La O O", "tags": "00100110100011011001000010011011101100100111100001101101110010010111010111121121111211222212122221221222112121112122112211122111221212221122211211111111111111111111", "positions_angstrom": [[9.808, 4.388, 6.235], [6.827, 3.411, 8.029], [9.709, 6.81, 12.306], [0.954, 9.727, 6.682], [6.502, 7.398, 5.686], [4.986, 6.96, 10.071], [2.966, 4.483, 9.386], [2.878, 5.903, 8.591], [8.48, 7.478, 10.056], [0.759, 0.532, 5.697], [5.803, 4.938, 6.238], [9.678, 7.114, 7.69], [2.238, 7.037, 11.708], [4.945, 10.098, 11.107], [9.866, 4.404, 7.85], [2.906, 8.308, 9.417], [8.753, 9.757, 12.122], [4.779, 7.23, 7.523], [6.358, 0.833, 6.67], [9.268, 0.603, 11.383], [8.28, 4.0, 5.841], [10.03, 7.358, 6.127], [0.396, 3.266, 5.742], [7.738, 0.859, 7.569], [6.868, 3.886, 10.51], [0.888, 8.255, 6.001], [6.811, 3.658, 6.432], [9.95, 7.088, 10.728], [2.205, 9.618, 11.705], [4.859, 0.7, 7.386], [10.501, 4.286, 9.293], [0.426, 8.302, 10.377], [3.15, 1.515, 11.769], [3.263, 0.778, 7.821], [5.84, 3.259, 9.352], [3.137, 4.664, 10.999], [3.914, 7.117, 8.866], [10.159, 9.804, 7.704], [4.228, 0.935, 10.647], [6.037, 6.415, 6.882], [4.265, 3.652, 8.848], [0.211, 9.463, 15.119], [5.461, 1.892, 10.141], [1.527, 3.757, 9.197], [2.402, 5.507, 12.179], [0.844, 1.93, 6.547], [7.196, 6.24, 8.04], [6.655, 10.052, 5.689], [10.175, 5.834, 5.56], [1.78, 0.735, 13.819], [10.477, 5.735, 10.034], [2.39, 1.992, 7.11], [0.348, 0.978, 11.646], [1.84, 0.612, 12.227], [7.415, 8.677, 6.084], [0.391, 1.518, 15.829], [9.516, 3.32, 10.106], [3.194, 0.824, 9.399], [9.21, 0.554, 8.216], [8.287, 7.394, 8.458], [1.236, 0.204, 15.308], [6.299, 2.237, 5.826], [8.869, 8.301, 5.439], [2.012, 8.34, 10.764], [10.222, 1.77, 7.747], [3.322, 5.431, 13.5], [8.292, 1.872, 11.772], [8.292, 3.371, 11.159], [7.6, 8.695, 7.726], [9.014, 0.366, 9.788], [2.43, 9.941, 7.35], [9.914, 5.305, 12.974], [10.45, 2.546, 19.976], [8.704, 4.427, 12.317], [1.224, 7.943, 18.622], [6.517, 8.774, 24.332], [6.507, 3.922, 18.999], [10.031, 7.775, 20.537], [3.019, 8.777, 24.334], [3.025, -0.109, 20.712], [8.418, 8.124, 18.575], [10.09, 9.189, 19.092], [8.722, 0.189, 18.536], [4.763, 6.372, 22.329], [8.134, 0.56, 14.67], [4.294, 0.157, 18.604], [4.762, 2.374, 23.906], [10.015, 6.336, 24.29], [1.265, 9.096, 22.52], [3.015, 3.522, 24.343], [8.264, 2.806, 18.888], [6.513, 1.081, 24.276], [6.915, 3.656, 16.825], [3.016, 10.211, 22.8], [1.258, 1.126, 22.32], [6.517, 10.212, 22.803], [4.761, 1.121, 22.32], [1.248, -0.017, 18.741], [10.017, 10.216, 22.806], [10.017, 8.779, 24.338], [9.939, 5.273, 20.63], [4.766, 9.094, 22.514], [8.266, 1.125, 22.324], [4.767, 7.628, 23.91], [1.342, 1.225, 20.284], [8.196, 1.249, 20.199], [1.263, 2.374, 23.91], [3.16, 4.005, 18.946], [6.51, 3.523, 24.333], [1.28, 6.566, 20.201], [8.221, 6.748, 20.198], [9.931, 4.122, 18.918], [8.268, 7.628, 23.911], [9.818, 3.944, 16.892], [6.514, 4.962, 22.809], [3.014, 4.963, 22.816], [4.786, 6.688, 20.146], [2.954, 2.458, 20.23], [1.266, 7.63, 23.915], [10.013, 1.083, 24.281], [3.011, 7.741, 20.429], [3.019, 5.242, 20.673], [6.464, 2.508, 20.495], [10.015, 4.966, 22.817], [8.269, 6.374, 22.328], [2.934, 9.172, 18.98], [2.583, -0.093, 16.159], [6.546, 0.0, 20.447], [8.266, 3.848, 22.523], [8.27, 9.097, 22.518], [4.783, 5.265, 18.683], [3.016, 6.335, 24.286], [9.996, -0.003, 20.721], [3.011, 1.081, 24.271], [1.265, 3.849, 22.528], [6.519, 6.332, 24.281], [6.526, 9.021, 18.222], [4.629, 8.092, 18.462], [4.761, 3.845, 22.518], [8.264, 2.376, 23.91], [10.013, 3.525, 24.342], [4.801, 1.296, 20.177], [8.198, 5.392, 18.609], [1.261, 6.377, 22.332], [4.978, 4.101, 13.665], [8.45, 1.599, 16.619], [9.848, 5.201, 14.549], [2.483, 3.106, 17.321], [6.428, 0.169, 17.103], [5.891, 5.522, 14.941], [6.548, 5.258, 20.638], [4.875, 2.72, 18.594], [0.944, 4.83, 12.544], [6.286, 8.39, 11.364], [5.138, 7.482, 15.206], [1.292, 3.604, 15.502], [1.293, 5.069, 18.765], [6.488, 7.781, 20.165], [8.733, 9.193, 14.273], [8.062, 5.348, 16.287], [6.674, 7.832, 16.567], [4.352, 1.4, 16.594], [3.816, 3.046, 14.923], [6.213, 8.115, 13.555]]}, "run_times": ["melt and quench of 2 cells with the learned potential PET-MAD, 64 runs (164 atoms): 2,328 to 7,603 s each on 4 vCPUs (AMD EPYC, Intel Xeon).", "r²SCAN relaxation, 128 runs (164 atoms): 131 to 1,027 s each on 16 vCPUs (AMD EPYC, Intel Xeon).", "HSE06 single point, 4 runs (164 atoms): 417 to 1,067 s each on 16 vCPUs (AMD EPYC, Intel Xeon)."]}